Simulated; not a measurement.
{"material": "amorphous Sb₅Se₉₅", "family": "selector and phase-change alloys", "design": {"base": "Se", "second": "Sb", "second_percent": 5, "third": null, "third_percent": 0, "fourth": null, "fourth_percent": 0}, "nominal_atomic_percent": {"Sb": 5.0, "Se": 95.0}, "method": "One cell of this glass, which learned potentials quenched from the melt and DFT then relaxed. One cell's values scatter about the glass's. The melts were cooled under a load, which was chosen to bring six trial glasses near their measured densities. So fast a quench leaves more disorder than a real glass has, and the composition may really crystallise or unmix. VASP then calculated the cells in r²SCAN+rVV10 at one k-point, without spin. A cell counts as relaxed if no force is over 0.15 eV/Å. A learned potential proposes how the ions follow a strain or a field, and directions in which it slides are pinned. That can leave one cell's modulus a fifth too high. The moduli are Voigt's averages, an upper bound. Neighbours are counted within 0.4 Å of the sum of their covalent radii but not across four-membered rings, and their means are over the atoms. The mean bond length averages each kind of bond's median. The formation energy is from the elements' crystals and molecules, whose runs had their own cutoff and k-meshes, with no correction. The electrons' responses are plain r²SCAN's. The spectrum is of independent electrons on a finer mesh, with the empty bands raised by HSE06's shift. Tauc's line is fitted where α is 100,000 to 400,000 per cm. The index is at 1550 nm, from that spectrum alone. The index leaves out the defects' absorption, below the Tauc gap or under 0.25 eV in r²SCAN. A nearly gapless cell's index can be a fifth from the others'.", "check_against_measurements": {"summary": "Against measurements on chalcogenide films and glasses, this method's mean error, and its root-mean-square error in a change, were: density 3% low and 4% (32 cases, and 1 with no value); Young's modulus 14% low and 20% (32 cases); index 7% high and 11% (18 cases); dielectric constant κ 4% high and 24% (8 cases, and 2 with no value); Tauc gap 22% low and 29% (27 cases). Over amorphous materials of all sorts, they were 1% high and 2% for 50 bond lengths, and 1% high and 13% for 53 coordination numbers. Between like materials the Tauc gap did no better than predicting no change. There were too few cases to judge dielectric constant κ. No formation energy or thermal conductivity was compared.", "properties": {"density": {"bar": "met", "least_change_taken_as_resolved": "10%"}, "Young's modulus": {"bar": "missed, with an error in a change of 20%, against a bar of 13% and 44% for predicting no change", "least_change_taken_as_resolved": "22%"}, "refractive index": {"bar": "missed, with an error in a change of 11%, against a bar of 3.5% and 22% for predicting no change", "least_change_taken_as_resolved": "13%"}, "mean bond length": {"bar": "missed, with an error in a change of 2.7% among films, against a bar of 2% and 22% for predicting no change", "least_change_taken_as_resolved": "4%"}, "mean coordination number": {"bar": "missed, with an error in a change of 13% (15% among films), against a bar of 10% and 69% for predicting no change", "least_change_taken_as_resolved": "17%"}}, "failed": {"Tauc gap, between like materials": "an error in a change of 29%, against a bar of 9% and 24% for predicting no change"}}, "atoms_in_the_cell": {"Sb": 6, "Se": 95}, "density_g_per_cm3": 4.289, "youngs_modulus_gpa": 12.296, "mean_coordination": 2.099, "mean_bond_length_angstrom": 2.422, "formation_energy_ev_per_atom": 0.062, "static_dielectric_constant": 9.78, "refractive_index": 2.753, "tauc_gap_ev": 1.427, "bulk_modulus_gpa": 10.584, "shear_modulus_gpa": 4.706, "electronic_dielectric_constant": 7.826, "hse06_gap_between_levels_at_gamma_ev": 0.823, "failures": [], "structure_from_the_learned_potential": {"cubic_cell_side_angstrom": 14.56, "positions_angstrom": {"Sb": [[1.471, 1.299, 9.212], [12.616, 3.045, 12.418], [10.402, 0.483, 1.298], [3.014, 7.985, 7.61], [5.153, 11.053, 8.541], [13.53, 5.252, 7.71]], "Se": [[13.138, 0.982, 2.094], [3.454, 12.646, 7.34], [7.621, 2.225, 11.281], [13.177, 9.301, 9.694], [0.04, 6.634, 11.372], [1.172, 5.258, 6.28], [13.042, 12.381, 3.196], [8.156, 10.281, 10.172], [4.146, 3.396, 10.396], [14.221, 6.328, 2.984], [5.0, 13.304, 2.411], [8.954, 11.512, 6.707], [4.639, 5.941, 4.906], [0.29, 13.346, 14.512], [10.129, 13.615, 3.56], [0.745, 6.967, 9.166], [8.021, 5.524, 3.893], [1.392, 11.988, 9.841], [11.674, 1.34, 10.7], [7.519, 6.413, 14.419], [2.363, 5.316, 1.347], [8.181, 8.957, 12.166], [0.394, 8.769, 5.066], [10.303, 8.03, 12.241], [6.422, 0.618, 12.555], [4.622, 4.38, 1.575], [10.786, 4.22, 1.003], [6.765, 5.541, 5.863], [0.446, 4.466, 4.177], [3.811, 9.98, 4.314], [5.144, 12.415, 10.829], [1.299, 10.023, 6.726], [13.482, 9.253, 1.72], [5.768, 5.472, 13.187], [11.771, 11.712, 7.83], [10.666, 12.587, 0.273], [4.283, 3.864, 3.806], [2.802, 13.196, 3.199], [8.753, 9.17, 6.476], [13.969, 0.483, 5.7], [1.668, 1.119, 5.514], [10.182, 2.965, 2.954], [10.081, 0.061, 11.862], [9.379, 4.969, 10.909], [3.077, 1.501, 11.285], [11.483, 7.872, 8.841], [1.33, 4.925, 12.277], [10.437, 0.77, 5.156], [5.322, 0.986, 6.09], [4.889, 6.034, 8.404], [11.264, 2.799, 7.712], [9.037, 3.498, 7.494], [7.002, 14.189, 4.936], [10.689, 7.398, 1.99], [11.389, 13.978, 8.174], [12.179, 7.333, 6.69], [3.446, 9.468, 9.68], [7.853, 3.268, 3.15], [5.035, 8.967, 6.073], [11.52, 9.925, 13.113], [11.745, 5.23, 11.19], [8.224, 8.944, 4.214], [1.876, 11.97, 13.438], [10.233, 2.791, 13.762], [2.369, 8.391, 3.563], [7.535, 12.395, 10.885], [6.54, 7.787, 1.536], [0.667, 10.859, 11.773], [14.309, 3.052, 9.9], [0.232, 11.187, 2.119], [7.685, 0.299, 1.552], [6.818, 9.969, 0.847], [14.49, 13.878, 9.923], [11.834, 13.461, 13.039], [13.462, 8.931, 13.952], [4.905, 14.421, 8.052], [11.844, 11.142, 10.162], [6.567, 1.706, 0.08], [13.927, 12.7, 5.365], [9.093, 5.532, 8.661], [4.892, 7.212, 11.876], [9.338, 14.452, 7.049], [4.888, 12.789, 0.103], [12.559, 3.529, 5.886], [13.916, 2.962, 1.148], [2.125, 0.898, 3.231], [6.154, 2.573, 9.478], [1.364, 2.265, 0.063], [11.84, 6.094, 3.525], [6.236, 7.085, 9.958], [4.631, 10.49, 0.013], [2.226, 6.46, 13.946], [0.46, 0.722, 13.134], [6.726, 12.048, 5.723], [10.191, 9.455, 3.026]]}}, "structure_relaxed_by_dft": {"cubic_cell_side_angstrom": 14.717, "positions_angstrom": {"Sb": [[1.644, 1.399, 9.458], [13.298, 2.981, 12.364], [10.616, 0.868, 1.455], [2.704, 8.185, 8.063], [5.235, 11.034, 8.575], [13.333, 5.677, 7.767]], "Se": [[13.153, 1.498, 2.376], [3.471, 12.673, 7.441], [8.009, 2.011, 11.411], [12.864, 9.799, 10.071], [0.431, 7.181, 11.824], [0.98, 6.033, 6.511], [12.946, 12.611, 3.13], [8.143, 9.936, 9.928], [4.582, 3.146, 10.426], [14.451, 6.722, 2.939], [5.271, 12.799, 2.191], [9.045, 11.929, 6.568], [4.392, 4.662, 5.313], [0.399, 13.455, 14.69], [10.294, 14.242, 3.785], [0.465, 7.469, 9.528], [7.802, 5.683, 4.506], [1.547, 12.295, 10.024], [12.018, 1.424, 10.712], [7.687, 6.08, 14.093], [2.636, 5.45, 1.483], [8.008, 8.531, 11.826], [0.359, 9.081, 5.071], [10.217, 8.182, 12.51], [6.908, 0.4, 12.742], [4.785, 4.255, 1.581], [11.078, 4.43, 0.694], [6.612, 4.404, 6.063], [0.602, 5.098, 4.367], [3.88, 10.1, 4.816], [5.529, 12.396, 10.846], [1.13, 10.129, 6.91], [13.367, 9.374, 1.325], [5.779, 5.212, 13.069], [11.942, 12.165, 7.874], [10.936, 13.179, 0.338], [4.169, 3.125, 3.532], [2.991, 12.614, 2.741], [8.638, 9.629, 6.254], [14.361, 0.242, 5.59], [1.964, 0.466, 5.235], [10.26, 3.571, 2.725], [10.519, 0.183, 12.013], [9.899, 4.903, 11.593], [3.304, 1.476, 11.489], [11.399, 8.1, 9.307], [1.44, 5.148, 12.537], [9.714, 1.339, 5.199], [5.228, 1.112, 6.463], [3.786, 5.79, 8.589], [11.688, 2.998, 7.979], [9.387, 3.452, 8.219], [6.363, 14.361, 4.808], [10.662, 7.359, 2.28], [11.579, 14.448, 7.866], [11.919, 7.747, 7.015], [3.572, 9.631, 9.996], [7.949, 4.169, 2.723], [4.786, 8.57, 6.36], [10.796, 10.36, 13.365], [12.181, 5.368, 11.901], [8.177, 9.546, 3.943], [1.886, 11.938, 13.712], [10.625, 2.534, 13.962], [2.374, 8.866, 3.615], [7.895, 12.132, 10.705], [6.974, 7.384, 1.235], [0.678, 11.137, 11.878], [0.023, 3.327, 10.08], [14.567, 11.262, 2.026], [7.957, 0.486, 1.604], [7.292, 9.564, 0.561], [0.04, 14.17, 10.125], [12.257, 13.748, 13.26], [13.007, 9.747, 13.733], [4.95, 14.396, 8.246], [11.554, 11.728, 10.21], [6.688, 1.617, 0.043], [13.852, 12.687, 5.31], [9.359, 5.498, 9.375], [4.902, 6.983, 11.794], [9.309, 0.184, 7.172], [5.381, 12.425, 14.59], [12.541, 3.893, 5.97], [14.176, 3.139, 1.112], [2.178, 0.109, 2.919], [6.52, 2.151, 9.557], [1.516, 2.255, 0.234], [12.171, 6.517, 3.809], [5.724, 6.508, 9.613], [5.154, 10.126, 14.344], [2.454, 6.602, 14.252], [0.84, 0.692, 13.351], [6.712, 12.38, 5.825], [10.22, 9.636, 2.838]]}}, "run_times": ["melt and quench on a learned NEP in LAMMPS, and an anneal on PET-MAD-S 1.6, 6 runs (97 to 101 atoms): 680 to 1,158 s each on 4 vCPUs (AMD EPYC, Intel Xeon).", "r²SCAN+rVV10 relaxation in VASP, 6 runs (97 to 101 atoms): 919 to 2,562 s each on 16 vCPUs (AMD EPYC).", "r²SCAN response to a field in VASP, 3 runs (97 to 101 atoms): 1,474 to 7,186 s each on 16 vCPUs (AMD EPYC, Intel Xeon).", "r²SCAN+rVV10 force constants in VASP, 3 runs (97 to 101 atoms): 640 to 764 s each on 16 vCPUs (AMD EPYC, Intel Xeon).", "r²SCAN+rVV10 elastic constants in VASP, 5 runs (97 to 101 atoms): 921 to 1,307 s each on 16 vCPUs (AMD EPYC).", "HSE06 levels in VASP, 4 runs (97 to 101 atoms): 164 to 285 s each on 16 vCPUs (AMD EPYC).", "r²SCAN optical spectrum in VASP, 4 runs (97 to 101 atoms): 688 to 1,066 s each on 16 vCPUs (AMD EPYC, Intel Xeon).", "r²SCAN response to a field in VASP, with no result: 97 s on 16 vCPUs (AMD EPYC).", "r²SCAN+rVV10 elastic constants in VASP, with no result: 337 s on 16 vCPUs (AMD EPYC)."]}